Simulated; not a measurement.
{"title": "Later ligand exchange, on hydroxylated MgO(111), with 13.1 bridging OH per nm²: first MgCp₂ binds at O–H and loses Cp as CpH; and in this step the grafted group loses Cp as CpH to another O–H", "sort": "later ligand exchange", "process": "Steps of this sort occur in a precursor's half-cycle of atomic layer deposition. These molecules and this surface are one of many combinations that were calculated for comparison, and need not be a working process.", "equation": "O–H* + O–Mg(C₅H₅)* → (O)₂Mg* + CpH", "notation": "A star marks what is bound to the surface. The atoms before a grafted atom count the surface's hydrogens that its ligands have taken, and it may be bonded to more. Cp is cyclopentadienyl.", "surface": "hydroxylated MgO(111), with 13.1 bridging OH per nm², carrying the product of O–H* + MgCp₂ → O–Mg(C₅H₅)* + CpH. Its Mg atom is bonded to one O and two OH of the face's own", "molecules": ["MgCp₂, bis(cyclopentadienyl)magnesium", "CpH, cyclopentadiene"], "series": [{"series": "on several surfaces: first MgCp₂ binds at X–H and loses Cp as CpH; and in this step the grafted group loses Cp as CpH to another X–H", "what_changes": "the surface", "here": "hydroxylated MgO(111), with 13.1 bridging OH per nm²"}, {"series": "on hydroxylated MgO(111), with 13.1 bridging OH per nm²: first MgL₂ binds at O–H and loses L as HL; and in this step the grafted group loses L as HL to another O–H", "what_changes": "the ligand L", "here": "Cp"}, {"series": "on hydroxylated MgO(111), with 13.1 bridging OH per nm²: MgCp₂ loses one Cp after another, the first as it arrives from the gas", "what_changes": "the number of ligands already lost", "here": 1}], "method": {"slab": "The slab was cut from the bulk crystal, with 3 layers of Mg, of which the lowest is held. Both its outer planes are of OH. The cell has r²SCAN+rVV10's own lattice constants. For this record DFT relaxed all but the 36 held atoms of the slab's 118 (Mg₃₇C₅H₂₈O₄₈), in a periodic cell of 10.28 by 10.28 Å at 120° (0.91 nm²) that is 25 Å high.", "dft": "Plane-wave PAW DFT in our DFT code, with a cutoff of 540 eV (around which the plane waves fade out), the Γ point alone, Gaussian smearing of 0.01 eV and a dipole correction. Each gas is one molecule in a box, at the same cutoff. Structures were converged on r²SCAN+rVV10's own forces, to 0.03 eV/Å unless a doubt says otherwise, by our optimiser, in which a learned potential only chooses the next point. Each energy is then a single point with a search for lower electronic states, magnetic ones included. The values in HSE06-D3(BJ), rev-vdW-DF2, RPBE and ωB97M-V are such single points on r²SCAN+rVV10's structures, and not those methods' own minima or saddles. RPBE has no dispersion term, so can put a state that dispersion binds, as it does a large adsorbed molecule, far too high. The values on a finer k-mesh are single points on the same structures. VASP 6.6.1 repeated r²SCAN+rVV10's single points, with its own PAW datasets and a cutoff of 600 eV.", "search": "Paths were searched with the potential PET-MAD (PET-MAD-S 1.6, learned from r²SCAN without spin), with D3(BJ) added. From 18 choices of reacting atoms it relaxed 198 poses with the bonds half made, tried to climb from 23 of them to saddles, and drove the bonds from 20 other starts, and found 41 paths, repeats included. The choices were of these sorts: at an OH bonded to four Mg, with that group's own hydrogen; at an OH bonded to three Mg, with that group's own hydrogen; at an OH bonded to four Mg, with the proton of a neighbour, an OH bonded to three Mg; at an OH bonded to three Mg, with the proton of a neighbour, an OH bonded to three Mg; at an OH bonded to four Mg, with the proton of a neighbour, an OH bonded to four Mg. A second learned potential made 148 further searches for saddles. 2 of the lowest paths were then tried in DFT. The record gives one that runs downhill from the gas if there is one, and otherwise the lowest, preferring those without side reactions. A lower path, or another reaction altogether, may exist.", "zero_point_terms": "They are harmonic, from the vibrations of 16 atoms at and around the reacting bonds, with all the others held. Each is for r²SCAN+rVV10's own states, and needn't suit a method whose value is between others.", "warnings": "The optimiser's points go through the program's interface for dynamics, which can warn of a trajectory's energy whenever the search jumps to an unrelated structure. A real change of electronic state at a given structure shows against its single point, and is then listed as a doubt."}, "known_errors": ["This sort of step missed our check against measurements. Against 4 measured apparent activation energies, of silanes with silica's OH and of water with Al–CH₃, with zero-point terms added, r²SCAN+rVV10 was off by 0.27 eV on average (31% of their mean size), and too low in 2. On the same structures the error was 0.26 eV (30%) in HSE06-D3(BJ), 0.28 eV (33%) in rev-vdW-DF2, 0.48 eV (56%) in RPBE. Of 5 differences over 0.3 eV between those cases, r²SCAN+rVV10 had the right sign in 3, and was off by 0.45 eV (55%) on average. One reference was measured in supercritical CO₂, and one is our slope through two measured rates. No barrier of a metal precursor, or on a nitride, was checked. As a rough test of energies, one molecule's ligand exchanges in r²SCAN+rVV10 released this share of a whole cycle's measured heat, which includes the film's condensation: 72% for Al₂O₃.", "In 97 random steps of this kind, searched with one potential, a second search with twice the tries found a path more than 0.1 eV lower, or one with no barrier, in 16, where barriers averaged 0.9 eV. Three slower ones hadn't ended, and neither search can find a mechanism that wasn't among its routes.", "On our structures, mostly of non-metals, VASP's single points repeated 133 of r²SCAN+rVV10's barriers to 0.008 eV on average (1% of their mean size), and 159 reaction energies to 0.012 eV (1%). A finer k-mesh moved such values by under 0.01 eV on average (under 1%), and by 0.17 eV at most.", "Energies are electronic ones, extrapolated to no smearing, with no zero-point, thermal or entropy terms and no spin–orbit coupling. They hold for this slab and coverage, and the slab's size wasn't varied for this case."], "reacting_bonds": {"site_and_mechanism": "at an OH bonded to four Mg, with that group's own hydrogen", "bonds_to_form": ["H100–C109"], "bonds_to_break": ["O88–H100"], "bonds_free_to_break_or_stay": ["Mg108–C109", "Mg108–C110", "Mg108–C111", "Mg108–C112", "Mg108–C113"]}, "outcome": "No saddle was found. The atoms were dragged into the product's bonding, and fell out of it when they were let go. So as far as it was followed, the step needs only the rise to the products apart. The rest of the way to the gas wasn't calculated.", "values": [{"quantity": "rise with no saddle", "definition": "The energy of the products apart less that of the surface before the step. r²SCAN+rVV10 found no saddle on the way. The other methods didn't test for one.", "eV": {"r²SCAN+rVV10": 2.71, "HSE06-D3(BJ)": 2.8, "rev-vdW-DF2": 2.37, "RPBE": 1.85, "ωB97M-V": 2.68, "r²SCAN+rVV10 on a finer k-mesh": 2.71, "r²SCAN+rVV10 in VASP": 2.75}, "agreement": "The slab's 4 methods with dispersion span 0.43 eV, or 16% of r²SCAN+rVV10's value.", "zero_point_term_to_add_eV": {"r²SCAN+rVV10": -0.01}}, {"quantity": "reaction energy", "definition": "The energy of the products apart less that of the surface before the step. It's negative where the step releases energy. The surface after was relaxed from this path's end, and may not be in its lowest form.", "eV": {"r²SCAN+rVV10": 2.71, "HSE06-D3(BJ)": 2.8, "rev-vdW-DF2": 2.37, "RPBE": 1.85, "ωB97M-V": 2.68, "r²SCAN+rVV10 on a finer k-mesh": 2.71, "r²SCAN+rVV10 in VASP": 2.75}, "agreement": "The slab's 4 methods with dispersion agree on the sign, and span 0.43 eV, or 16% of r²SCAN+rVV10's value. RPBE, without dispersion, has the same sign as r²SCAN+rVV10.", "zero_point_term_to_add_eV": {"r²SCAN+rVV10": -0.01}}], "notes": ["A separate search over sites and conformers found no product of this equation alone that lies more than 0.05 eV below this path's."], "states": {"about": "All of these are r²SCAN+rVV10's, unless a key names another method. An atom's number is its place in the cell, and a bonded neighbour is any atom within about 1.3 times the sum of the covalent radii, which at a saddle can be a mere contact. Energies count from the surface before the step, with any arriving gas far away. A slab's gap and edges are those of the whole thin slab at its k-points, surface states and underside included, so they aren't the material's own. Where a molecule has no bound empty level, its LUMO is a state of its box. The dipole is the whole cell's, and is positive where its positive end is on top.", "in_order": [{"state": "the surface before the step", "is": "a minimum", "energy_eV": 0.0, "lengths_Å": {"H100–C109": 4.23, "O88–H100": 0.96, "Mg108–C109": 2.42, "Mg108–C110": 2.47, "Mg108–C111": 2.47, "Mg108–C112": 2.42, "Mg108–C113": 2.39}, "bonded_neighbours_Å": {"O88": "H100 0.96, Mg76 2.08, Mg108 2.08, Mg77 2.12, Mg73 2.17", "H100": "O88 0.96", "Mg108": "O91 1.89, O90 2.08, O88 2.08, C113 2.39, C112 2.42, C109 2.42, C111 2.47, C110 2.47", "C109": "H114 1.08, C113 1.41, C110 1.42, Mg108 2.42", "C110": "H115 1.08, C111 1.41, C109 1.42, Mg108 2.47", "C111": "H116 1.08, C110 1.41, C112 1.42, Mg108 2.47", "C112": "H117 1.08, C113 1.41, C111 1.42, Mg108 2.42", "C113": "H118 1.08, C109 1.41, C112 1.41, Mg108 2.39"}, "bader_charges_e": {"O88": -1.48, "H100": 0.57, "Mg108": 1.74, "C109": -0.18, "C110": -0.17, "C111": -0.17, "C112": -0.18, "C113": -0.17}, "gap_eV": {"r²SCAN+rVV10": 3.07, "HSE06-D3(BJ)": 3.49}, "band_edges_from_the_vacuum_eV": {"r²SCAN+rVV10": {"highest_filled": -5.36, "lowest_empty": -2.29}, "HSE06-D3(BJ)": {"highest_filled": -5.91, "lowest_empty": -2.41}}, "dipole_e_Å": -0.88}, {"state": "the path's start", "is": "a minimum", "energy_eV": 0.0, "lengths_Å": {"H100–C109": 2.64, "O88–H100": 0.96, "Mg108–C109": 2.48, "Mg108–C110": 2.42, "Mg108–C111": 2.39, "Mg108–C112": 2.42, "Mg108–C113": 2.48}}, {"state": "the path's end", "is": "no minimum, but the point to which the atoms were dragged", "energy_eV": 2.58, "lengths_Å": {"H100–C109": 1.1, "O88–H100": 3.98, "Mg108–C109": 4.64, "Mg108–C110": 4.81, "Mg108–C111": 5.01, "Mg108–C112": 4.99, "Mg108–C113": 4.77}}, {"state": "the surface after the step", "is": "a minimum", "bonded_neighbours_Å": {"O88": "Mg108 1.85, Mg73 2.00, Mg76 2.03, Mg77 2.06", "Mg108": "O91 1.85, O88 1.85, O90 1.95"}, "bader_charges_e": {"O88": -1.7, "Mg108": 1.7}, "gap_eV": {"r²SCAN+rVV10": 2.83, "HSE06-D3(BJ)": 3.53}, "band_edges_from_the_vacuum_eV": {"r²SCAN+rVV10": {"highest_filled": -3.78, "lowest_empty": -0.95}, "HSE06-D3(BJ)": {"highest_filled": -4.45, "lowest_empty": -0.92}}, "dipole_e_Å": -0.01}, {"state": "the leaving gas", "is": "a molecule of C₅H₆", "lengths_Å": {"H100–C109": 1.1}, "bonded_neighbours_Å": {"H100": "C109 1.10", "C109": "H100 1.10, H114 1.10, C113 1.50, C110 1.50", "C110": "H115 1.08, C111 1.35, C109 1.50", "C111": "H116 1.08, C110 1.35, C112 1.46", "C112": "H117 1.08, C113 1.35, C111 1.46", "C113": "H118 1.08, C112 1.35, C109 1.50"}, "bader_charges_e": {"H100": 0.03, "C109": 0.02, "C110": -0.05, "C111": -0.04, "C112": -0.04, "C113": -0.05}, "homo_lumo_gap_eV": {"r²SCAN+rVV10": 4.15, "HSE06-D3(BJ)": 5.0}}]}, "structures": {"about": "Positions in Å of the reacting groups and the atoms that hold them, with the vacuum along +z. The slab is periodic in its plane, so two bonded atoms may be printed a cell apart. The minima and saddles are r²SCAN+rVV10's.", "the path's start": "Mg73 -0.85 4.47 12.83; Mg76 1.70 2.94 12.84; Mg77 1.74 5.97 12.85; O88 0.93 4.43 14.07; H100 0.33 4.16 14.77; Mg108 2.66 4.62 15.21; C109 1.34 4.00 17.20; C110 1.80 5.33 17.35; C111 3.21 5.29 17.43; C112 3.62 3.94 17.32; C113 2.46 3.14 17.18; H114 0.30 3.69 17.15; H115 1.18 6.21 17.44; H116 3.86 6.14 17.56; H117 4.64 3.57 17.38; H118 2.43 2.06 17.11", "the surface after the step": "Mg73 -0.79 4.46 12.94; Mg76 1.63 2.98 12.83; Mg77 1.70 5.94 12.85; O88 0.89 4.45 14.02; Mg108 2.49 4.53 14.95"}, "run_times": ["search for the lowest product with the learned potential PET-MAD and D3(BJ), 2 runs (118 to 129 atoms): 233 to 427 s each on 16 vCPUs (AMD EPYC, Intel Xeon).", "first guesses at the step's saddles with the learned potential PET-MAD and D3(BJ), 2 runs (118 to 129 atoms): 502 to 641 s each on 16 vCPUs (AMD EPYC).", "relaxations with a learned potential, and not DFT, 2 runs (107 to 118 atoms): 11 to 39 s each on one shared H100.", "checks of the proposed structures with the learned potential PET-MAD and D3(BJ), 3 runs (118 to 129 atoms): 40 to 116 s each on 8 vCPUs (AMD EPYC, Intel Xeon).", "r²SCAN+rVV10 relaxation in our DFT code, with the learned potential PET-MAD choosing the steps, 9 runs (107 to 118 atoms): 24 to 38 s each on 16 vCPUs (AMD EPYC, Intel Xeon).", "r²SCAN+rVV10 single point in our DFT code, with a search for lower electronic states, 14 runs (107 to 118 atoms): 27 to 98 s each on 16 vCPUs (AMD EPYC, Intel Xeon).", "r²SCAN+rVV10 relaxation of a molecule in our DFT code, with the learned potential PET-MAD choosing the steps, 3 runs (11 to 21 atoms): 20 to 38 s each on 8 vCPUs (AMD EPYC).", "r²SCAN+rVV10 single point of a molecule in our DFT code, with a search for lower electronic states, 4 runs (11 to 21 atoms): 36 to 58 s each on 8 vCPUs (AMD EPYC).", "search for the step's paths with the learned potential PET-MAD and D3(BJ) (118 atoms): 2,837 s on 16 vCPUs (Intel Xeon).", "searches for saddles and their ends with a learned potential, and not DFT, 3 runs (118 atoms): 18 to 200 s each on one shared H100.", "r²SCAN+rVV10 search for saddles and their ends in our DFT code, with the learned potential PET-MAD choosing the steps (118 atoms): 2,178 s on 16 vCPUs (AMD EPYC).", "rev-vdW-DF2 single point of a molecule in our DFT code, with a search for lower electronic states (11 atoms): 30 s on 8 vCPUs (AMD EPYC).", "RPBE single point of a molecule in our DFT code, with a search for lower electronic states (11 atoms): 17 s on 8 vCPUs (AMD EPYC).", "HSE06-D3(BJ) single point of a molecule in our DFT code, with a search for lower electronic states (11 atoms): 31 s on 8 vCPUs (AMD EPYC).", "ωB97M-V single point of a molecule in our DFT code, with a search for lower electronic states (11 atoms): 88 s on 8 vCPUs (AMD EPYC).", "rev-vdW-DF2 single point in our DFT code, with a search for lower electronic states, 2 runs (107 to 118 atoms): 35 to 54 s each on 16 vCPUs (AMD EPYC, Intel Xeon).", "RPBE single point in our DFT code, with a search for lower electronic states, 2 runs (107 to 118 atoms): 22 to 28 s each on 16 vCPUs (AMD EPYC, Intel Xeon).", "HSE06-D3(BJ) single point in our DFT code, with a search for lower electronic states, 2 runs (107 to 118 atoms): 12 to 17 s each on one H200.", "ωB97M-V single point in our DFT code, with a search for lower electronic states, 2 runs (107 to 118 atoms): 21 s each on one H200.", "r²SCAN+rVV10 force constants by finite differences in our DFT code, 2 runs (107 to 118 atoms): 176 to 483 s each on 16 vCPUs (AMD EPYC).", "r²SCAN+rVV10 force constants by finite differences in our DFT code (11 atoms): 353 s on 8 vCPUs (AMD EPYC)."]}